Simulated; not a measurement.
{"formula": "Y3Al5O12", "space_group": "Ia-3d", "property": "a dopant's or impurity's charge states, levels and formation energy", "of": {"defect": "P on O's site"}, "series": ["Guests on O's site in Y3Al5O12 (Ia-3d)", "P on O's site in different crystals"], "results": {"r²SCAN": {"method": {"name": "r²SCAN supercell at one k-point, searched from several starting structures in PBEsol, corrected for its size, and set against HSE06's band edges, with the energies of the states that are stable or nearly so from a larger supercell of 160 atoms", "program": "VASP 6.6.1 for the supercells and the alignment of the band edges, and our DFT code for the host's permittivities, gap in HSE06 and competing phases, with our own scripts for the search, the relaxations and the size correction", "known_error": "As it's run here, 23 levels of single acceptors were 0.20 eV from measured ones on average, or 48% of their mean depth, and mostly too deep. It gave no value for 1 more, which may be the harder ones. The tests of the method as it's run here weren't blind: the calculation, and our rules for which values count, were refined after results on those cases had been seen, though nothing was fitted to them. With earlier builds and no larger supercell, a blind test missed our pass mark on 15 acceptors, whose depths were 0.20 eV from measured ones on average (75% of the mean depth), and mostly too large. Formation energies were checked only for 8 interstitial 3d metals in Si, and were 0.43 eV (16%) from measured ones on average, and mostly too low.", "formation_energies": "They are VASP's, all lowered by 0.14 eV, which is our DFT code's difference from it on single points at a charge of +1, each with its own elements. That is because VASP's PAW files here are lighter. At a charge of +7 the shifted energy still lies about 0.21 eV above our DFT code's."}, "values": {"host_band_gap_in_HSE06_eV": 6.25, "stable_charges": [7, 5, 3, 1, 0, -1], "further_charges_may_be_stable": true, "transition_levels": [{"charges": "+7/+5", "above_valence_band_eV": 1.19, "below_conduction_band_eV": 5.06}, {"charges": "+5/+3", "above_valence_band_eV": 2.44, "below_conduction_band_eV": 3.82}, {"charges": "+3/+1", "above_valence_band_eV": 2.96, "below_conduction_band_eV": 3.29}, {"charges": "+1/0", "above_valence_band_eV": 3.63, "below_conduction_band_eV": 2.62}, {"charges": "0/-1", "above_valence_band_eV": 3.89, "below_conduction_band_eV": 2.36}], "formation_energy_with_fermi_level_at_valence_band_top_eV": {"+7": -11.85, "+5": -9.46, "+4": -7.0, "+3": -4.58, "+2": -1.27, "+1": 1.34, "0": 4.97, "-1": 8.86}, "formation_energy_with_fermi_level_in_mid_gap_eV": 4.46, "growth_for_these_energies": {"favours_the_defect": "most", "chemical_potentials_from_elements_at_0_K_eV": {"P": -0.05, "O": -4.25}, "in_equilibrium_with": ["solid YP₅ from the Materials Project", "solid YP from the Materials Project", "solid Al₂O₃ from the Materials Project"]}, "unpaired_electrons": {"+7": 0, "+5": 0, "+3": 0, "+1": 0, "0": 1, "-1": 0}, "capture_of_a_carrier": {"charge_before": -1, "captures": "hole", "zero_phonon_line_eV": 3.89, "relaxation_energy_eV": 0.97, "mean_phonon_energy_meV": 68, "huang_rhys_factor": 14.4, "classical_barrier_to_nonradiative_capture_eV": 2.18, "emission_peak_if_radiative_eV": 2.92, "emission_width_at_300_K_eV": 0.65}}, "bader_charges": {"method": "Bader's partition of r²SCAN's density in our DFT code, on VASP's structures and spins, in units of e. They are usually much smaller than formal charges.", "by_the_cell's_charge": {"+7": {"guest": 3.88, "atom_that_it_replaces": -1.64, "nearest_neighbours": [{"element": "O", "count": 4, "mean_charge": -1.62, "in_the_perfect_crystal": -1.64}]}, "+5": {"guest": 2.3, "atom_that_it_replaces": -1.64, "nearest_neighbours": [{"element": "O", "count": 3, "mean_charge": -1.63, "in_the_perfect_crystal": -1.64}]}, "+3": {"guest": 0.68, "atom_that_it_replaces": -1.64, "nearest_neighbours": [{"element": "O", "count": 2, "mean_charge": -1.56, "in_the_perfect_crystal": -1.64}]}, "+1": {"guest": -0.76, "atom_that_it_replaces": -1.64, "nearest_neighbours": [{"element": "O", "count": 1, "in_the_perfect_crystal": -1.64}]}, "0": {"guest": -1.46, "atom_that_it_replaces": -1.64, "nearest_neighbours": [{"element": "Y", "count": 2, "mean_charge": 2.17}, {"element": "Al", "count": 2, "mean_charge": 2.54, "in_the_perfect_crystal": 2.59}, {"element": "O", "count": 1, "in_the_perfect_crystal": -1.64}]}, "−1": {"guest": -2.0, "atom_that_it_replaces": -1.64, "nearest_neighbours": [{"element": "Y", "count": 2, "mean_charge": 2.14}, {"element": "Al", "count": 2, "mean_charge": 2.53, "in_the_perfect_crystal": 2.59}]}}}, "second_code": {"method": "Our DFT code repeated the stable states in r²SCAN as single points on VASP's structures and spins, with its own PAW files and its own energies of the elements. It then searched each for a lower electronic state, with the spin free and the atoms held. The structures, the band edges, any change in a larger supercell and any hydrogen-like estimate are taken from the first calculation, so those aren't checked.", "levels_above_valence_band": {"(+7/+5)": {"VASP_eV": 1.19, "dft_eV": 1.24, "difference_as_percent_of_the_gap": 0.8}, "(+5/+3)": {"VASP_eV": 2.44, "dft_eV": 2.48, "difference_as_percent_of_the_gap": 0.6}, "(+3/+1)": {"VASP_eV": 2.96, "dft_eV": 2.98, "difference_as_percent_of_the_gap": 0.3}, "(+1/0)": {"VASP_eV": 3.63, "dft_eV": 3.66, "difference_as_percent_of_the_gap": 0.4}, "(0/−1)": {"VASP_eV": 3.89, "dft_eV": 3.87, "difference_as_percent_of_the_gap": -0.3}}, "formation_energy_from_the_elements_in_mid_gap": {"VASP_eV": 8.81, "dft_eV": 8.67}, "search_by_charge": {"+7": "It found no state more than 0.05 eV lower.", "+5": "It found no state more than 0.05 eV lower.", "+3": "It found no state more than 0.05 eV lower.", "+1": "It found no state more than 0.05 eV lower.", "0": "It found no state more than 0.05 eV lower.", "−1": "It found no state more than 0.05 eV lower."}}, "g0w0": {"method": "Our DFT code ran G₀W₀ from r²SCAN, without spin–orbit coupling, on the host's own cell, with a k-mesh of 2×2×2, and on the defect's closed shells, with the supercell's 80 sites and one k-point. A closed shell's quasiparticle gives the level with the atoms held, and our own code corrects that for the cell's size, taking its charge as a point. VASP's energy of the relaxation that follows is added where an electron leaves, and subtracted where one arrives. A level that takes several electrons at once is the mean of its steps. These levels weren't converged in the cell's size or checked against measurements, and a d or f level can depend strongly on the functional from which G₀W₀ starts.", "host's_gap_eV": 7.38, "levels": {"(+5/+3)": {"r²SCAN's_level_as_percent_of_HSE06's_gap": 39, "G₀W₀'s_level_above_its_valence_band_eV": 2.93, "as_percent_of_its_gap": 40, "steps": [{"from_charge": 5, "to_charge": 4, "G₀W₀'s_level_with_the_atoms_held_eV": 5.39, "change_in_a_larger_supercell_eV": -0.02}, {"from_charge": 3, "to_charge": 4, "G₀W₀'s_level_with_the_atoms_held_eV": 0.92, "change_in_a_larger_supercell_eV": 0.11}]}, "(+3/+1)": {"r²SCAN's_level_as_percent_of_HSE06's_gap": 47, "G₀W₀'s_level_above_its_valence_band_eV": 3.51, "as_percent_of_its_gap": 48, "steps": [{"from_charge": 3, "to_charge": 2, "G₀W₀'s_level_with_the_atoms_held_eV": 6.39, "change_in_a_larger_supercell_eV": -0.03}, {"from_charge": 1, "to_charge": 2, "G₀W₀'s_level_with_the_atoms_held_eV": 1.92, "r²SCAN's_relaxation_energy_eV": 1.09, "change_in_a_larger_supercell_eV": -0.01}]}, "(+1/0)": {"r²SCAN's_level_as_percent_of_HSE06's_gap": 58, "G₀W₀'s_level_above_its_valence_band_eV": 4.28, "as_percent_of_its_gap": 58, "steps": [{"from_charge": 1, "to_charge": 0, "G₀W₀'s_level_with_the_atoms_held_eV": 6.33, "r²SCAN's_relaxation_energy_eV": 2.05}]}, "(0/−1)": {"r²SCAN's_level_as_percent_of_HSE06's_gap": 62, "G₀W₀'s_level_above_its_valence_band_eV": 4.38, "as_percent_of_its_gap": 59, "steps": [{"from_charge": -1, "to_charge": 0, "G₀W₀'s_level_with_the_atoms_held_eV": 3.47, "r²SCAN's_relaxation_energy_eV": 0.97, "change_in_a_larger_supercell_eV": -0.06}]}}}}, "HSE06": {"method": {"name": "HSE06 supercell at one k-point, with the atoms relaxed from where r²SCAN left them after a search in PBEsol, and corrected for its size, with r²SCAN's changes of energy in a larger supercell of 160 atoms", "program": "Our DFT code, after the semilocal runs in VASP 6.6.1, with our own scripts for the search, the relaxations and the size correction", "known_error": "As it's run here, 22 levels of single acceptors were 0.12 eV from measured ones on average, or 29% of their mean depth. It gave no value for 2 more, which may be the harder ones. The tests of the method as it's run here weren't blind: the calculation, and our rules for which values count, were refined after results on those cases had been seen, though nothing was fitted to them."}, "values": {"host_band_gap_eV": 6.28, "stable_charges": [7, 5, 3, 1, -1], "further_charges_may_be_stable": true, "transition_levels": [{"charges": "+7/+5", "above_valence_band_eV": 1.3, "below_conduction_band_eV": 4.99}, {"charges": "+5/+3", "above_valence_band_eV": 2.5, "below_conduction_band_eV": 3.78}, {"charges": "+3/+1", "above_valence_band_eV": 3.03, "below_conduction_band_eV": 3.25}, {"charges": "+1/-1", "above_valence_band_eV": 3.77, "below_conduction_band_eV": 2.51}]}}, "DD-RSH-CAM": {"method": {"name": "DD-RSH-CAM supercell at one k-point, with the atoms relaxed from where r²SCAN left them after a search in PBEsol, and corrected for its size, with r²SCAN's changes of energy in a larger supercell of 160 atoms", "program": "Our DFT code, after the semilocal runs in VASP 6.6.1, with our own scripts for the search, the relaxations and the size correction", "known_error": "As it's run here, 20 levels of single acceptors were 0.53 eV from measured ones on average, or 122% of their mean depth, and mostly too deep. We count that as a miss. It gave no value for 4 more, which may be the harder ones. The tests of the method as it's run here weren't blind: the calculation, and our rules for which values count, were refined after results on those cases had been seen, though nothing was fitted to them."}, "values": {"host_band_gap_eV": 8.08, "stable_charges": [7, 5, 3, 1, -1], "further_charges_may_be_stable": true, "transition_levels": [{"charges": "+7/+5", "above_valence_band_eV": 2.52, "below_conduction_band_eV": 5.56}, {"charges": "+5/+3", "above_valence_band_eV": 3.86, "below_conduction_band_eV": 4.22}, {"charges": "+3/+1", "above_valence_band_eV": 4.32, "below_conduction_band_eV": 3.76}, {"charges": "+1/-1", "above_valence_band_eV": 4.94, "below_conduction_band_eV": 3.13}]}}}, "formation_energy_from_the_elements_in_mid_gap": {"about": "The guest comes from its element at 0 K, and any atom that it replaces returns to its own, so no compound limits their chemical potentials. The Fermi level is in the middle of HSE06's gap, and each method has its own lowest charge there. The elements have r²SCAN's structures and magnetic orders in each method, but for weak moments and moves worth under 0.05 eV, and any change that r²SCAN found in a larger supercell is added in each. Unless it's noted otherwise, the r²SCAN and rev-vdW-DF2 values are VASP's, shifted by our DFT code's difference from it on single points in r²SCAN. The HSE06 value comes from the same code and supercells as its levels, with no dispersion forces. The rev-vdW-DF2 value comes from single points in VASP on r²SCAN's structures and spins, at each charge within 0.5 eV of the lowest in r²SCAN. HSE06's and rev-vdW-DF2's formation energies haven't been checked against measurements.", "r²SCAN": {"program": "VASP, shifted towards our DFT code", "charge": 1, "energy_eV": 8.67}, "HSE06": {"program": "our DFT code", "charge": 1, "energy_eV": 8.33, "by_charge_with_fermi_level_at_valence_band_top_eV": {"+7": -8.48, "+5": -5.89, "+3": -0.88, "+1": 5.19, "−1": 12.73}}, "rev-vdW-DF2": {"program": "VASP, shifted towards our DFT code", "charge": 1, "energy_eV": 8.45}, "agreement": {"on_the_sign": "they agree", "spread_eV": 0.34, "spread_as_percent_of_the_mean_size": 4}}, "explaining_quantities": {"about": "These are for the first supercell, and the charges that came out stable, except those whose energy is only an estimate. Each functional relaxes from the last one's structure, and stops once it's predicted to gain under 8 meV more (16 in r²SCAN, after its first step), so distances may be a few hundredths of an Å off its own minimum, or still the last one's. One k-point can split bonds that should be equal, by as much as 6% for a soft centre in a narrow gap, and so a splitting of that size doesn't show a real distortion. A guest's move off its site may be false too. Orbitals are Kohn–Sham ones at the supercell's one k-point, which misses the band edges, and count from that functional's own valence-band top with no correction for the cell's charge, so they aren't transition levels. The nearest atoms needn't all be bonded.", "host_band_edges_on_r²SCAN's_structure_with_the_mean_potentials_aligned": {"r²SCAN": {"valence_band_top_eV": 0.0, "conduction_band_bottom_eV": 5.12}, "HSE06": {"valence_band_top_eV": -0.83, "conduction_band_bottom_eV": 5.42}}, "host_static_permittivity_in_r²SCAN_principal_values": [11.2, 11.2, 11.2], "r²SCAN": {"moments_and_shares": "within VASP's atomic spheres", "nearest_atoms_of_the_replaced_atom_Å": {"Al": [1.77, 1.92]}, "by_charge": {"+7": {"nearest_atoms_Å": {"O": [1.55, 1.56]}, "guest_off_its_site_Å": 1.53, "largest_move_of_a_host_atom_Å": 2.55, "the_cell's_moment_μB": 0, "highest_filled_orbital": {"eV": -0.1, "percent_on_the_guest": 0}, "lowest_empty_orbital": {"eV": 4.83, "percent_on_the_guest": 2}}, "+5": {"nearest_atoms_Å": {"O": [1.66]}, "guest_off_its_site_Å": 1.67, "largest_move_of_a_host_atom_Å": 1.18, "the_cell's_moment_μB": 0, "highest_filled_orbital": {"eV": -0.09, "percent_on_the_guest": 0}, "lowest_empty_orbital": {"eV": 4.69, "percent_on_the_guest": 20}}, "+3": {"nearest_atoms_Å": {"O": [1.71]}, "guest_off_its_site_Å": 0.92, "largest_move_of_a_host_atom_Å": 1.32, "the_cell's_moment_μB": 0, "highest_filled_orbital": {"eV": 1.65, "percent_on_the_guest": 36}, "lowest_empty_orbital": {"eV": 5.14, "percent_on_the_guest": 11}}, "+1": {"nearest_atoms_Å": {"O": [1.78], "Al": [2.19]}, "guest_off_its_site_Å": 0.68, "largest_move_of_a_host_atom_Å": 0.5, "the_cell's_moment_μB": 0, "highest_filled_orbital": {"eV": 1.93, "percent_on_the_guest": 44}, "lowest_empty_orbital": {"eV": 4.38, "percent_on_the_guest": 23}}, "0": {"nearest_atoms_Å": {"Al": [2.15], "Y": [2.56, 2.65], "O": [2.56]}, "guest_off_its_site_Å": 0.37, "largest_move_of_a_host_atom_Å": 0.44, "the_cell's_moment_μB": 1, "moment_on_the_guest_μB": 0.34, "highest_filled_orbital": {"eV": 1.98, "percent_on_the_guest": 44}, "lowest_empty_orbital": {"eV": 3.3, "percent_on_the_guest": 40}}, "-1": {"nearest_atoms_Å": {"Al": [2.11, 2.21], "Y": [2.55, 2.62]}, "guest_off_its_site_Å": 0.34, "largest_move_of_a_host_atom_Å": 0.39, "the_cell's_moment_μB": 0, "highest_filled_orbital": {"eV": 2.72, "percent_on_the_guest": 41}, "lowest_empty_orbital": {"eV": 5.38, "percent_on_the_guest": 0}}}}, "HSE06": {"moments_and_shares": "Hirshfeld's and Voronoi's, in our DFT code", "nearest_atoms_of_the_replaced_atom_Å": {"Al": [1.77, 1.93]}, "by_charge": {"+7": {"nearest_atoms_Å": {"O": [1.55, 1.56]}, "guest_off_its_site_Å": 1.53, "largest_move_of_a_host_atom_Å": 2.52, "the_cell's_moment_μB": 0, "highest_filled_orbital": {"eV": -0.1, "percent_on_the_guest": 0}, "lowest_empty_orbital": {"eV": 6.02, "percent_on_the_guest": 2}}, "+5": {"nearest_atoms_Å": {"O": [1.65]}, "guest_off_its_site_Å": 1.67, "largest_move_of_a_host_atom_Å": 1.17, "the_cell's_moment_μB": 0, "highest_filled_orbital": {"eV": -0.1, "percent_on_the_guest": 4}, "lowest_empty_orbital": {"eV": 5.93, "percent_on_the_guest": 34}}, "+3": {"nearest_atoms_Å": {"O": [1.69]}, "guest_off_its_site_Å": 0.93, "largest_move_of_a_host_atom_Å": 1.33, "the_cell's_moment_μB": 0, "highest_filled_orbital": {"eV": 2.09, "percent_on_the_guest": 39}, "lowest_empty_orbital": {"eV": 6.4, "percent_on_the_guest": 20}}, "+1": {"nearest_atoms_Å": {"O": [1.77], "Al": [2.19]}, "guest_off_its_site_Å": 0.69, "largest_move_of_a_host_atom_Å": 0.51, "the_cell's_moment_μB": 0, "highest_filled_orbital": {"eV": 2.29, "percent_on_the_guest": 53}, "lowest_empty_orbital": {"eV": 5.65, "percent_on_the_guest": 35}}, "-1": {"nearest_atoms_Å": {"Al": [2.12, 2.21], "Y": [2.56, 2.63]}, "guest_off_its_site_Å": 0.36, "largest_move_of_a_host_atom_Å": 0.39, "the_cell's_moment_μB": 0, "highest_filled_orbital": {"eV": 3.09, "percent_on_the_guest": 53}, "lowest_empty_orbital": {"eV": 6.53, "percent_on_the_guest": 3}}}}, "DD-RSH-CAM": {"moments_and_shares": "Hirshfeld's and Voronoi's, in our DFT code", "nearest_atoms_of_the_replaced_atom_Å": {"Al": [1.76, 1.92]}, "by_charge": {"+7": {"nearest_atoms_Å": {"O": [1.53, 1.55, 1.55]}, "guest_off_its_site_Å": 1.54, "largest_move_of_a_host_atom_Å": 2.49, "the_cell's_moment_μB": 0, "highest_filled_orbital": {"eV": -0.09, "percent_on_the_guest": 0}, "lowest_empty_orbital": {"eV": 7.62, "percent_on_the_guest": 1}}, "+5": {"nearest_atoms_Å": {"O": [1.62]}, "largest_move_of_a_host_atom_Å": 1.17, "the_cell's_moment_μB": 0, "highest_filled_orbital": {"eV": 0.16, "percent_on_the_guest": 36}, "lowest_empty_orbital": {"eV": 7.92, "percent_on_the_guest": 30}}, "+3": {"nearest_atoms_Å": {"O": [1.66]}, "guest_off_its_site_Å": 0.95, "largest_move_of_a_host_atom_Å": 1.34, "the_cell's_moment_μB": 0, "highest_filled_orbital": {"eV": 2.62, "percent_on_the_guest": 41}, "lowest_empty_orbital": {"eV": 8.21, "percent_on_the_guest": 18}}, "+1": {"nearest_atoms_Å": {"O": [1.75], "Al": [2.2]}, "guest_off_its_site_Å": 0.7, "largest_move_of_a_host_atom_Å": 0.55, "the_cell's_moment_μB": 0, "highest_filled_orbital": {"eV": 2.85, "percent_on_the_guest": 55}, "lowest_empty_orbital": {"eV": 7.59, "percent_on_the_guest": 34}}, "-1": {"nearest_atoms_Å": {"Al": [2.12, 2.21], "Y": [2.56, 2.63]}, "guest_off_its_site_Å": 0.34, "largest_move_of_a_host_atom_Å": 0.39, "the_cell's_moment_μB": 0, "highest_filled_orbital": {"eV": 3.61, "percent_on_the_guest": 56}, "lowest_empty_orbital": {"eV": 8.33, "percent_on_the_guest": 3}}}}}, "structure": {"host": {"relaxed_in": "r²SCAN", "relaxed_by": "our DFT code", "cell": {"a": 12.01}, "sites": [["Y", "24c", 0.125, 0, 0.25], ["Al", "16a", 0, 0, 0], ["Al", "24d", 0.375, 0, 0.25], ["O", "96h", 0.0307, 0.0504, 0.649]], "starting_structure": "a measured one from the Crystallography Open Database"}, "defect_in_r²SCAN": {"supercell_vectors_Å": [[6.005, 6.005, -6.005], [6.005, 6.005, 6.005], [6.005, -6.005, -6.005]], "the_16_nearest_atoms_from_the_guest_by_charge_Å": {"+7": [["O", -1.47, 0.07, -0.31], ["O", 0.58, -1.44, -0.06], ["O", 0.54, 0.31, 1.43], ["O", 0.59, 1.18, -0.86], ["Al", 0.12, -1.49, 2.04], ["Al", 1.29, 0.56, -2.46], ["Al", 1.34, 2.39, 0.78], ["O", -0.55, 2.74, 0.9], ["O", -1.57, -1.54, 1.95], ["O", -0.03, -0.48, -2.95], ["Y", 2.91, -0.8, 0.62], ["O", 2.49, -0.49, -1.76], ["Y", -1.9, 2.37, -0.9], ["Al", -1.86, -0.85, -2.49], ["O", 2.93, 1.57, 0.35], ["O", -1.22, -2.53, -1.93]], "+5": [["O", 0.97, -0.67, 1.07], ["O", 0.96, 0.7, -1.09], ["O", -0.19, 1.47, 0.74], ["Al", 1.84, 1.75, 0.55], ["Al", 0.33, -2.45, 1.16], ["Y", -1.87, 1.71, -1.13], ["Al", -1.6, 1.31, 2.0], ["O", -2.74, 0.81, 0.77], ["Al", 1.54, -0.18, -2.61], ["O", -1.27, -2.25, 1.67], ["O", 1.24, -2.85, -0.24], ["O", -0.9, 0.17, 3.09], ["O", 0.23, -1.22, -3.11], ["O", 3.31, 0.85, 0.12], ["Y", -3.05, -1.61, 0.46], ["O", -2.06, 0.22, -2.83]], "+3": [["O", 1.09, -1.17, 0.21], ["O", 0.84, 1.4, -0.52], ["Al", 0.0, 0.08, 2.26], ["Al", -1.29, -0.61, -2.02], ["O", 0.55, -0.27, -2.66], ["O", 1.59, 0.74, 2.13], ["Al", 1.76, 0.82, -2.0], ["O", -0.67, -2.37, -1.54], ["O", -1.05, -1.27, 2.48], ["Y", -1.47, 2.62, -0.39], ["Y", -2.82, -0.63, 1.14], ["O", -1.87, 1.22, -2.2], ["O", 2.99, -0.23, -1.33], ["O", -0.05, 2.99, 1.49], ["Al", 1.8, 2.46, 1.38], ["O", -3.01, -0.9, -1.2]], "+1": [["O", 1.24, 1.2, -0.42], ["Al", 0.81, -1.16, 1.67], ["Al", -0.93, -1.0, -1.89], ["Y", -1.19, 2.27, -0.22], ["O", 0.92, -0.68, -2.54], ["Al", 2.1, 0.39, -1.81], ["O", -1.6, 0.85, -2.15], ["O", 1.89, 0.17, 2.13], ["Y", -2.4, -0.96, 1.33], ["O", 1.83, -2.29, 0.81], ["O", 0.29, 2.6, 1.64], ["O", -0.31, -2.78, -1.37], ["O", -0.57, -1.69, 2.57], ["O", -2.2, 1.42, 1.71], ["O", -2.64, -1.34, -1.08], ["Al", 2.08, 1.97, 1.42]], "0": [["Al", 1.03, -1.01, 1.6], ["Al", -0.71, -0.86, -1.96], ["Y", -0.85, 2.4, -0.28], ["O", 1.79, 1.75, -0.54], ["Y", -2.16, -0.82, 1.31], ["O", -1.35, 0.99, -2.24], ["O", 1.17, -0.48, -2.55], ["O", 2.12, 0.33, 2.02], ["O", -2.43, -1.21, -1.2], ["O", -1.94, 1.6, 1.66], ["O", -0.3, -1.56, 2.57], ["O", -0.05, -2.64, -1.47], ["Al", 2.34, 0.63, -1.81], ["O", 2.08, -2.13, 0.73], ["O", 0.54, 2.79, 1.58], ["Al", 2.34, 2.14, 1.25]], "-1": [["Al", 1.01, -0.94, 1.6], ["Al", -0.73, -0.83, -1.91], ["Y", -0.8, 2.41, -0.24], ["Y", -2.12, -0.77, 1.33], ["O", -1.36, 1.03, -2.22], ["O", 1.95, 1.95, -0.51], ["O", 1.19, -0.44, -2.56], ["Al", 2.28, 0.69, -1.7], ["O", 2.13, 0.37, 2.06], ["O", -2.47, -1.19, -1.22], ["O", -0.04, -2.63, -1.44], ["O", 2.08, -2.08, 0.79], ["O", -0.27, -1.52, 2.64], ["O", -1.93, 1.66, 1.7], ["O", 0.56, 2.83, 1.63], ["Al", 2.36, 2.21, 1.28]]}}}, "notes": {"on all the methods": ["Charges from +7 to −1 were calculated, in a supercell of 80 atoms whose images lie 10.4 Å apart. There, at one mean-value k-point, away from Γ, VASP relaxed 183 defect structures with PBEsol, and then, with r²SCAN, the best at each charge that the defect held. A relaxation stops, often at its first step in the second functional, once it is predicted to gain under 4 meV more in the first or 8 meV in the second (16 after its first step), and that gain is counted. One that runs out of steps may have up to 50 meV left. The size correction (after Kumagai and Oba) uses a static permittivity of 11.2. Of the structures in PBEsol, 80 began from random distortions, at charges of +7, +5, +4, +3, +2, +1, 0 and −1, and ten of these came to no usable end. Where PBEsol left other forms near the best there, the lowest few were relaxed in r²SCAN too. Last, 14 in PBEsol began from the best structure of a nearby charge. That stage, with its finds carried to nearby charges, lowered the first supercell's own state by 0.09 eV at +5 and 0.15 eV at +4. Since the first supercell's size can decide between close structures, one more of them, at a charge of +7, was relaxed in r²SCAN in a larger one too. No clearly lower state came of that.", "Only the nearest neighbours are listed, so longer bonds may be left out.", "Every value leaves out spin–orbit coupling, which in r²SCAN hardly changes the host's gap.", "The host was relaxed with its symmetry kept. On a coarser k-mesh that both codes took, VASP's gap with the supercell's PAW files differs from our DFT code's in HSE06 by +0.012 eV (+0.2%).", "DD-RSH-CAM's share of exact exchange comes from the electronic permittivity in r²SCAN, and wasn't made self-consistent. Fitted to the screening in the random-phase approximation on r²SCAN's bands, its inverse range is 1.45 Å⁻¹.", "The search can still miss a lower structure. In 91 settled defects of a random sample, twelve further random starting structures at each charge that they held lowered the least energy at some Fermi level by over 0.1 eV in 11, in r²SCAN's first supercell. The median of those falls was 0.4 eV (17% of the gap), and the largest 1.9 eV. Counting unstable charges too, 27 of 424 states fell by over 0.1 eV. This record's values include no such further random structures.", "At a charge of +5 and +4, the stage with random starts replaced the search's earlier state, for a gain of under 0.5 eV. That earlier state didn't go on to any larger supercell or hybrid, where it could be the lower. ", "To scale any error here, 0.1 eV is 1.6% of this crystal's gap in HSE06. The tests and other runs of ours that the methods' notes cite mostly used earlier builds of the programs."], "on r²SCAN": ["Aligned by the mean electrostatic potential, HSE06's valence-band top lies 0.83 eV below r²SCAN's, and its conduction-band bottom 0.31 eV above r²SCAN's, whose gap is 5.12 eV with the supercell's settings. Unless it is said below, a deep level stays put while those edges move, so its depth changes by that edge's shift.", "With r²SCAN, VASP also relaxed the states that are stable or nearly so in a larger supercell, of 160 atoms whose images lie 12.0 Å apart, and corrected them likewise. That changed their energies by −0.32 eV at +7, −0.09 eV at +6, −0.13 eV at +5, −0.15 eV at +4, −0.04 eV at +3, −0.06 eV at +2, −0.08 eV at +1, −0.07 eV at 0 and −0.14 eV at −1. The results include those changes, while the structures and the relaxation that follows a capture are the first cell's. Any other charge takes the change of the nearest one that was repeated. Counting from the valence-band top, the first cell alone gave (+7/+5) at 1.09 eV; (+5/+3) at 2.39 eV; (+3/+1) at 2.98 eV; (+1/0) at 3.63 eV; (0/−1) at 3.95 eV.", "The level (+7/+5) takes more than one electron at once (negative U), and there the charge +6 lies 1.26 eV higher. The level (+5/+3) takes more than one electron at once, but there the charge +4 lies 0.02 eV higher, so near that a negative U isn't shown. The level (+3/+1) takes more than one electron at once (negative U), and there the charge +2 lies 0.35 eV higher.", "At a charge of −1, it has 2 Al at 2.11 to 2.21 Å and 2 Y at 2.55 to 2.62 Å, where O had 2 Al at 1.77 to 1.92 Å and 2 Y at 2.31 to 2.44 Å, and lies 0.3 Å off the site. At a charge of +1, it has 1 O at 1.78 Å and 1 Y at 2.57 Å, where O had 2 Al at 1.77 to 1.92 Å and 2 Y at 2.31 to 2.44 Å (of which 1 Y is now 2.91 Å away and 2 Al are now 2.19 to 2.33 Å away), and lies 0.7 Å off the site.", "At a charge of −1 the defect can capture a hole from the valence-band top, which frees 3.89 eV. The atoms then move, by 1.6 amu^½ Å in mass-weighted distance, and give 0.97 eV to phonons, so the emission peaks at 2.92 eV. Of that relaxation, 0.42 eV is the correction for the cell's size, mostly for the ions' polarisation beyond it. The motion and its forces are only those within the cell. By the forces that set off that motion, the phonons' mean energy is 68 meV, and so the Huang–Rhys factor is 14. That makes the band 0.61 eV wide at half its height in the cold, and 0.65 eV at 300 K. The two states' parabolas cross 2.2 eV up, which is the classical barrier to capture without light. Any error in HSE06's gap passes into these energies. Stiff modes rule the phonons' mean energy, so the Huang–Rhys factor is a lower bound. The hole is taken from its band's edge, though by this method it first traps itself in this crystal, by 0.66 eV, which would lower the zero-phonon line by as much. In our tests of an earlier version of this method in GaN, emission peaks were 0.15 to 0.9 eV too low, or 4 to 26% of its gap.", "At a charge of +7 the correction for the cell's size is 8.6 eV. It takes the charge as a point, and hasn't been tested here at so high a charge, so what rests on that state is less sure than usual.", "With the Fermi level at the valence-band top, the formation energy is −9.40 eV at a charge of +6. By these runs that charge is never stable.", "O₂ is taken as no richer than at 1000 K and 1 bar, and all else is at 0 K. With the Fermi level less than 1.89 eV above the valence-band top its energy is below zero, so it would form until it had pushed the Fermi level back.", "The size correction reaches 8.6 eV in the first supercell, so the energy at a charge of +7, +5, +4 and +3 is less sure. Its structure at a charge of +7 isn't described here, and may differ by bonds that are broken or made. HSE06 often makes so wide a gap too narrow, by a few tenths of an eV or, in the widest, by over 2 eV, so levels may lie further from one edge or both than is given, and one just inside the true gap may be missed. The edges' error also passes into the formation energies of charged states, and of those with a shallow or localised carrier.", "The chemical potentials rest on energies at 0 K in r²SCAN, by our DFT code, of the elements, the host and any competing phases, each relaxed within its symmetry and searched for lower magnetic states in small cells. Those phases were picked from lists of known and predicted crystals by earlier calculations and learned potentials' estimates, so one may have been missed. Unmeasured cells that seem to be only the host with a little of the guest weren't counted."], "on HSE06": ["Our DFT code then relaxed the perfect cell and nine of the defect's structures in HSE06, on the same lattice. The perfect cell's atoms moved by up to 0.01 Å, which gained 0.02 eV, and the defect's structures were given the same moves beforehand. The valence-band top and the gap of 6.28 eV are HSE06's by our DFT code for the crystal's own cell, whose atoms were relaxed likewise, but on a k-mesh and with its symmetry kept. That widened the gap by 0.03 eV.", "At each structure's end our DFT code searched for a lower electronic state, with the net spin free. The atoms were held in that search, so it can miss a state that is lower only once they have moved. For the states that count it found none more than 0.03 eV lower.", "With r²SCAN, VASP also relaxed the states that are stable or nearly so in a larger supercell, of 160 atoms whose images lie 12.0 Å apart, and corrected them likewise. That changed their energies by −0.32 eV at +7, −0.09 eV at +6, −0.13 eV at +5, −0.15 eV at +4, −0.04 eV at +3, −0.06 eV at +2, −0.08 eV at +1, −0.07 eV at 0 and −0.14 eV at −1. HSE06 wasn't run in that cell, and its energies at those charges are given the same changes. Any other charge takes the change of the nearest one that was repeated.", "As the Fermi level rises through the gap, the defect's charge goes from +7 to +5, then +3, then +1, then −1. (+7/+5) lies 1.30 eV above the valence-band top and 4.99 eV below the conduction-band bottom. It takes more than one electron at once (negative U), and there the charge +6 lies 1.17 eV higher. (+5/+3) lies 2.50 eV above the valence-band top and 3.78 eV below the conduction-band bottom. It takes more than one electron at once (negative U), and there the charge +4 lies 0.21 eV higher. (+3/+1) lies 3.03 eV above the valence-band top and 3.25 eV below the conduction-band bottom. It takes more than one electron at once (negative U), and there the charge +2 lies 0.53 eV higher. (+1/−1) lies 3.77 eV above the valence-band top and 2.51 eV below the conduction-band bottom. It takes more than one electron at once, but there the charge 0 lies 0.00 eV higher, so near that a negative U isn't shown.", "Counting from the valence-band top, the study from r²SCAN's energies, in HSE06's gap of 6.25 eV on r²SCAN's structure, has (+7/+5) at 1.19 eV; (+5/+3) at 2.44 eV; (+3/+1) at 2.96 eV; (+1/0) at 3.63 eV; (0/−1) at 3.89 eV.", "At a charge of −1, it has 2 Al at 2.12 to 2.21 Å and 2 Y at 2.56 to 2.63 Å, where O had 2 Al at 1.77 to 1.93 Å and 2 Y at 2.30 to 2.44 Å, and lies 0.4 Å off the site. At a charge of +1, it has 1 O at 1.77 Å and 1 Y at 2.59 Å, where O had 2 Al at 1.77 to 1.93 Å and 2 Y at 2.30 to 2.44 Å (of which 1 Y is now 2.92 Å away and 2 Al are now 2.19 to 2.33 Å away), and lies 0.7 Å off the site. At a charge of +3, it has 2 O at 1.60 to 1.69 Å, where O had 2 Al at 1.77 to 1.93 Å and 2 Y at 2.30 to 2.44 Å (of which 2 Y are now 3.05 to 3.14 Å away and 2 Al are now 2.29 to 2.47 Å away), and lies 0.9 Å off the site, and one Al atom has moved 1.3 Å off its site.", "The defect's own relaxation in HSE06 gained 0.03 eV at +7, 0.04 eV at +6, 0.02 eV at +5, 0.04 eV at +4, 0.03 eV at +3, 0.02 eV at +2, 0.02 eV at +1, 0.02 eV at 0 and 0.01 eV at −1.", "The following capture's numbers are only for information, and aren't settled, since one of its two states isn't counted as stable. At a charge of −1 the defect can capture a hole from the valence-band top, which frees 3.77 eV. The atoms then move, by 1.6 amu^½ Å in mass-weighted distance, and give 0.99 eV to phonons, so the emission peaks at 2.78 eV. Of that relaxation, 0.42 eV is the correction for the cell's size, mostly for the ions' polarisation beyond it. The motion and its forces are only those within the cell. By the forces that set off that motion, the phonons' mean energy is 68 meV, and so the Huang–Rhys factor is 14. That makes the band 0.61 eV wide at half its height in the cold, and 0.66 eV at 300 K. The two states' parabolas cross 2.0 eV up, which is the classical barrier to capture without light. Any error in HSE06's gap passes into these energies. This capture is at the level (0/−1), 3.77 eV above the valence-band top and 2.51 eV below the conduction-band bottom. That isn't among the levels above, since the state at a charge of 0 misses being stable by 0.00 eV where it comes nearest. In that state, with one unpaired electron and 53% of the atoms' spin on one P, it has 2 Al at 2.16 to 2.26 Å, 1 O at 2.56 Å and 2 Y at 2.58 to 2.68 Å, where O had 2 Al at 1.77 to 1.93 Å and 2 Y at 2.30 to 2.44 Å, and lies 0.4 Å off the site.", "At a charge of +7 the correction for the cell's size is 7.4 eV. It takes the charge as a point, and hasn't been tested here at so high a charge, so what rests on that state is less sure than usual.", "HSE06 often makes so wide a gap too narrow, by a few tenths of an eV or, in the widest, by over 2 eV, so levels may lie further from one edge or both than is given, and one just inside the true gap may be missed."], "on DD-RSH-CAM": ["Our DFT code then relaxed the perfect cell and nine of the defect's structures in DD-RSH-CAM, on the same lattice. The perfect cell's atoms moved by up to 0.02 Å, which gained 0.08 eV, and the defect's structures were given the same moves beforehand. The valence-band top and the gap of 8.08 eV are DD-RSH-CAM's by our DFT code for the crystal's own cell, whose atoms were relaxed likewise, but on a k-mesh and with its symmetry kept. That widened the gap by 0.01 eV. DD-RSH-CAM's share of exact exchange falls from 100% at short range to 29% at long range, which is the inverse of the crystal's electronic permittivity, and is half way between at 0.3 Å.", "At each structure's end our DFT code searched for a lower electronic state, with the net spin free. The atoms were held in that search, so it can miss a state that is lower only once they have moved. For the states that count it found none more than 0.03 eV lower.", "With r²SCAN, VASP also relaxed the states that are stable or nearly so in a larger supercell, of 160 atoms whose images lie 12.0 Å apart, and corrected them likewise. That changed their energies by −0.32 eV at +7, −0.09 eV at +6, −0.13 eV at +5, −0.15 eV at +4, −0.04 eV at +3, −0.06 eV at +2, −0.08 eV at +1, −0.07 eV at 0 and −0.14 eV at −1. DD-RSH-CAM wasn't run in that cell, and its energies at those charges are given the same changes. Any other charge takes the change of the nearest one that was repeated.", "As the Fermi level rises through the gap, the defect's charge goes from +7 to +5, then +3, then +1, then −1. (+7/+5) lies 2.52 eV above the valence-band top and 5.56 eV below the conduction-band bottom. It takes more than one electron at once (negative U), and there the charge +6 lies 0.95 eV higher. (+5/+3) lies 3.86 eV above the valence-band top and 4.22 eV below the conduction-band bottom. It takes more than one electron at once (negative U), and there the charge +4 lies 0.34 eV higher. (+3/+1) lies 4.32 eV above the valence-band top and 3.76 eV below the conduction-band bottom. It takes more than one electron at once (negative U), and there the charge +2 lies 0.60 eV higher. (+1/−1) lies 4.94 eV above the valence-band top and 3.13 eV below the conduction-band bottom. It takes more than one electron at once, but there the charge 0 lies 0.01 eV higher, so near that a negative U isn't shown.", "Counting from the valence-band top, the study from r²SCAN's energies, in HSE06's gap of 6.3 eV, has (+7/+5) at 1.19 eV; (+5/+3) at 2.44 eV; (+3/+1) at 2.96 eV; (+1/0) at 3.63 eV; (0/−1) at 3.89 eV. That puts (+7/+5) 5.06 eV, (+5/+3) 3.82 eV, (+3/+1) 3.29 eV, (+1/0) 2.62 eV and (0/−1) 2.36 eV below HSE06's conduction-band bottom.", "At a charge of −1, it has 2 Al at 2.12 to 2.21 Å and 2 Y at 2.56 to 2.63 Å, where O had 2 Al at 1.76 to 1.92 Å and 2 Y at 2.30 to 2.46 Å, and lies 0.3 Å off the site. At a charge of +7, it has 4 O at 1.50 to 1.55 Å, where O had 2 Al at 1.76 to 1.92 Å and 2 Y at 2.30 to 2.46 Å (of which 2 Y are now 3.17 to 3.51 Å away and 2 Al are now 2.52 to 3.26 Å away), and lies 1.5 Å off the site, and one O atom has moved 2.5 Å towards the defect's site.", "The defect's own relaxation in DD-RSH-CAM gained 0.19 eV at +7, 0.24 eV at +6, 0.12 eV at +5, 0.17 eV at +4, 0.14 eV at +3, 0.10 eV at +2, 0.08 eV at +1, 0.05 eV at 0 and 0.04 eV at −1.", "The following capture's numbers are only for information, and aren't settled, since one of its two states isn't counted as stable. At a charge of −1 the defect can capture a hole from the valence-band top, which frees 4.93 eV. The atoms then move, by 1.6 amu^½ Å in mass-weighted distance, and give 1.02 eV to phonons, so the emission peaks at 3.91 eV. Of that relaxation, 0.43 eV is the correction for the cell's size, mostly for the ions' polarisation beyond it. The motion and its forces are only those within the cell. By the forces that set off that motion, the phonons' mean energy is 71 meV, and so the Huang–Rhys factor is 14. That makes the band 0.63 eV wide at half its height in the cold, and 0.67 eV at 300 K. The two states' parabolas cross 3.8 eV up, which is the classical barrier to capture without light. Any error in DD-RSH-CAM's gap passes into these energies. This capture is at the level (0/−1), 4.93 eV above the valence-band top and 3.15 eV below the conduction-band bottom. That isn't among the levels above, since the state at a charge of 0 misses being stable by 0.01 eV where it comes nearest. In that state, with one unpaired electron and 56% of the atoms' spin on one P, it has 2 Al at 2.17 to 2.26 Å, 2 Y at 2.60 to 2.69 Å and 1 O at 2.61 Å, where O had 2 Al at 1.76 to 1.92 Å and 2 Y at 2.30 to 2.46 Å, and lies 0.4 Å off the site.", "At a charge of +7 the correction for the cell's size is 7.5 eV. It takes the charge as a point, and hasn't been tested here at so high a charge, so what rests on that state is less sure than usual.", "In our tests on oxides of Zn, Cd or main-group metals, DD-RSH-CAM's gap was usually wider than the measured one, in nine of them by 0.7 eV on average. So this gap may be too wide, and levels may lie nearer one edge or both than is given."]}, "run_times": ["HSE06 single point, with a search for lower states, in our DFT code, 2 runs (80 atoms): 205 to 872 s each on 8 vCPUs (AMD EPYC, Intel Xeon).", "HSE06 relaxation, with a search for lower states, in our DFT code, 10 runs (80 atoms): 130 to 1,098 s each on 8 vCPUs (AMD EPYC, Intel Xeon).", "HSE06 band edges of the host in our DFT code (80 atoms): 66 s on 16 vCPUs (AMD EPYC).", "HSE06 relaxation of the host's own cell in our DFT code (80 atoms): 94 s on 8 vCPUs (AMD EPYC).", "HSE06 band edges of the host in our DFT code (80 atoms): 434 s on 8 vCPUs (Intel Xeon).", "DD-RSH-CAM single point, with a search for lower states, in our DFT code, 2 runs (80 atoms): 325 to 1,096 s each on 8 vCPUs (AMD EPYC, Intel Xeon).", "DD-RSH-CAM relaxation, with a search for lower states, in our DFT code, 10 runs (80 atoms): 237 to 2,021 s each on 8 vCPUs (AMD EPYC, Intel Xeon).", "DD-RSH-CAM band edges of the host in our DFT code (80 atoms): 80 s on 16 vCPUs (AMD EPYC).", "DD-RSH-CAM relaxation of the host's own cell in our DFT code (80 atoms): 570 s on 8 vCPUs (Intel Xeon).", "DD-RSH-CAM band edges of the host in our DFT code (80 atoms): 540 s on 8 vCPUs (Intel Xeon).", "HSE06 single point of a reference in our DFT code, 2 runs (2 to 4 atoms): 10 to 20 s each on 8 vCPUs (AMD EPYC).", "r²SCAN single point, with a search for lower states, in our DFT code, 7 runs (80 atoms): 34 to 71 s each on 8 vCPUs (AMD EPYC, Intel Xeon).", "r²SCAN single point of a reference in our DFT code, 2 runs (2 to 4 atoms): 3 to 9 s each on 8 vCPUs (AMD EPYC).", "G₀W₀ of the host in our DFT code (80 atoms): 156 s on 16 vCPUs (Intel Xeon).", "G₀W₀ of a doped supercell in our DFT code, 4 runs (80 atoms): 60 to 65 s each on 16 vCPUs (AMD EPYC)."]}